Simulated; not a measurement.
{"material": "TiNiGa on 3C-SiC(001)", "family": "contacts to silicon carbide", "design": {"semiconductor": "3C-SiC", "face": "(001)", "contact": "TiNiGa"}, "name": "TiNiGa on 3C-SiC(001)", "semiconductor": "3C-SiC", "semiconductor_face": "(001)", "contact": "TiNiGa", "contact_structure": "relaxed from COD 1522447", "contact_space_group": "P-62m", "spin": "collinear, started from parallel moments", "terminating_element": null, "segregated_element": null, "method": "Periodic cells of alternating semiconductor and contact, each with two interfaces and its own orientation of the contact, which takes the strain. The learned potential PET-MAD chose each cell's endings and arrangement. Our DFT code then relaxed all but the semiconductor's middle in r²SCAN (PAW, 480 eV). A barrier joins r²SCAN's Fermi level to the bulk's HSE06 band edges through the electrostatic potential in that middle, with spin–orbit coupling in the valence edge. It and the interface energy are means of the cell's two interfaces. The interface energy is against the bulk semiconductor and the strained contact, whose strain energy is r²SCAN's, at the chemical potentials given, which are in the middle of any range that is left free, and against the pure element for any added atoms. What any stress in that crystal adds to their difference is taken out. The comparison with measurements doesn't test that strain energy. The interface energy with no reservoir has each cell at the potentials that favour it least, of those that the two crystals allow. A relaxation has settled once its forces are under 0.12 eV/Å and the next step promises under 0.03 eV, or once they are under 0.35 eV/Å and two steps have gained under 0.03 eV.", "check_against_measurements": {"summary": "This method failed its comparison with measurements on such contacts. Against 8 published barriers of cleanly laid or reacted contacts on bare 6H-SiC, it was 0.39 eV off (root mean square), and 0.18 eV too high on average. Seven more, on oxygen-covered 3C-SiC, were 0.71 eV too low. Over all 15, the difference between two contacts was 0.51 eV off, which is worse than the 0.41 eV of predicting none, and had the right sign in only 12 of 23 pairs that differ by 0.2 eV or more. Most compounds, and interface energies, are unchecked. The calculated gaps are 0.11 to 0.14 eV under the measured ones in Hara's thesis (Kyoto University). So these values are this method's, and aren't known to be a real contact's.", "properties": {}}, "notes": ["every interface is clean and at 0 K; the search lets the outer 3 to 4 Å of each crystal mix, which for a reactive metal can take up most or all of the contact, as that may be only 11 Å thick", "the search is short and can miss the lowest arrangement, and the barriers have no image lowering or band bending", "the k-mesh is shifted to leave out the zone's centre, so states at a band's very edge aren't sampled; a negative barrier means that the Fermi level lies in the band, and its size is rough", "VASP supplied the band edges' small steps from the k-mesh to the true extrema, and the spin–orbit shift"], "caution": "Some of these results are doubtful; see the notes after them.", "electron_barrier_eV": 0.12, "hole_barrier_eV": 2.11, "hse06_band_gap_eV": 2.22, "interface_energy_J_per_m2": 1.81, "interface_energy_with_no_reservoir_J_per_m2": 2.73, "values_are": "means over the cells", "cells_without_a_result": 0, "barrier_standard_error_eV": 0.19, "barrier_standard_error_is": "from the 0.27 eV by which such a contact's cells usually scatter", "chemical_potentials_against_the_elements_eV": {"Si": -0.36, "C": -0.36, "Ti": -0.59, "Ni": -0.59, "Ga": -0.59}, "cells": [{"contact_face": "(11-20)", "contact_strains_percent": [4.7, 0.3], "area_angstrom2": 75.8, "formula": "C72Ga24Ni24Si80Ti29", "electron_barrier_eV": 0.15, "hole_barrier_eV": 2.07, "interface_energy_J_per_m2": 1.77, "rough_electron_barriers_at_the_semiconductors_upper_and_lower_faces_from_the_field_in_its_middle_eV": [0.33, -0.04], "k_mesh": [4, 2, 1], "largest_force_eV_per_angstrom": 0.151, "relaxation_settled": true, "thickest_mixed_layer_angstrom": 0.0, "contact_atoms": 77, "contact_atoms_over_3.6_angstrom_from_the_semiconductors": 50, "structure_from_the_learned_potential": {"lattice_angstrom": [[0.0, 6.157, 0.0], [-12.314, 0.0, 0.0], [1.542, -1.551, 35.594]], "species": ["Ga", "Ga", "Ga", "Ga", "Ga", "Ga", "Ni", "Ni", "Ni", "Ni", "Ti", "Ti", "Ni", "Ni", "Ti", "Ti", "Ti", "Ti", "Si", "Si", "Si", "Si", "Si", "Si", "Si", "Si", "C", "C", "C", "C", "C", "C", "C", "C", "Si", "Si", "Si", "Si", "Si", "Si", "Si", "Si", "C", "C", "C", "C", "C", "C", "C", "C", "Si", "Si", "Si", "Si", "Si", "Si", "Si", "Si", "C", "C", "C", "C", "C", "C", "C", "C", "Si", "Si", "Si", "Si", "Si", "Si", "Si", "Si", "C", "C", "C", "C", "C", "C", "C", "C", "Si", "Si", "Si", "Si", "Si", "Si", "Si", "Si", "C", "C", "C", "C", "C", "C", "C", "C", "Si", "Si", "Si", "Si", "Si", "Si", "Si", "Si", "C", "C", "C", "C", "C", "C", "C", "C", "Si", "Si", "Si", "Si", "Si", "Si", "Si", "Si", "C", "C", "C", "C", "C", "C", "C", "C", "Si", "Si", "Si", "Si", "Si", "Si", "Si", "Si", "C", "C", "C", "C", "C", "C", "C", "C", "Si", "Si", "Si", "Si", "Si", "Si", "Si", "Si", "C", "C", "C", "C", "C", "C", "C", "C", "Si", "Si", "Si", "Si", "Si", "Si", "Si", "Si", "Ti", "Ti", "Ti", "Ga", "Ga", "Ti", "Ti", "Ga", "Ga", "Ga", "Ga", "Ni", "Ni", "Ni", "Ni", "Ni", "Ni", "Ti", "Ti", "Ti", "Ti", "Ti", "Ti", "Ga", "Ga", "Ga", "Ga", "Ga", "Ga", "Ni", "Ni", "Ni", "Ni", "Ni", "Ni", "Ti", "Ti", "Ti", "Ti", "Ti", "Ti", "Ga", "Ga", "Ga", "Ga", "Ga", "Ga", "Ni", "Ni", "Ni", "Ni", "Ni", "Ni", "Ti", "Ti", "Ti", "Ti", "Ti", "Ti"], "cartesian_positions_angstrom": [[-3.074, 1.53, -14.319], [-3.073, 4.637, -14.324], [-11.052, 1.661, -13.628], [-11.053, 4.506, -13.629], [-7.403, 4.686, -13.64], [-7.401, 1.482, -13.639], [-1.144, 1.299, -12.734], [-1.145, 4.875, -12.735], [-5.002, 4.382, -12.735], [-5.004, 1.791, -12.734], [-3.22, 0.006, -12.116], [-2.933, 3.085, -12.124], [-9.23, 4.788, -12.104], [-9.229, 1.395, -12.103], [-6.511, 0.007, -11.521], [-11.753, 0.006, -11.587], [-11.98, 3.087, -11.491], [-6.693, 3.087, -11.562], [-4.608, 1.596, -10.455], [-4.607, 4.571, -10.456], [-1.548, 1.486, -10.455], [-1.548, 4.681, -10.455], [-8.053, 4.643, -10.195], [-10.414, 4.62, -10.197], [-10.415, 1.549, -10.197], [-8.052, 1.527, -10.195], [-1.51, 3.083, -9.379], [-4.65, 6.161, -9.377], [-4.624, 3.083, -9.3], [-1.537, 6.162, -9.294], [-7.698, 3.085, -9.212], [-10.778, 0.006, -9.2], [-10.776, 3.084, -9.204], [-7.693, 0.006, -9.186], [-3.063, 3.084, -8.228], [-3.095, 0.005, -8.226], [-0.015, 3.084, -8.175], [-6.14, 0.004, -8.168], [-6.146, 3.083, -8.166], [-0.014, 0.005, -8.162], [-9.233, 3.083, -8.097], [-9.239, 0.005, -8.089], [-3.08, 1.544, -7.139], [-3.08, 4.622, -7.139], [-0.018, 4.619, -7.097], [-6.14, 1.543, -7.096], [-0.018, 1.547, -7.097], [-6.141, 4.622, -7.096], [-9.237, 4.62, -7.037], [-9.237, 1.545, -7.037], [-1.552, 1.541, -5.999], [-1.552, 4.621, -5.999], [-4.606, 4.618, -5.998], [-4.606, 1.544, -5.998], [-10.791, 4.618, -5.973], [-7.682, 4.621, -5.973], [-7.681, 1.541, -5.973], [-10.791, 1.544, -5.973], [-7.689, 0.002, -4.9], [-7.688, 3.08, -4.901], [-4.611, 0.002, -4.916], [-4.612, 3.08, -4.913], [-1.546, 0.002, -4.915], [-1.547, 3.08, -4.915], [-10.784, 0.002, -4.902], [-10.783, 3.081, -4.899], [-6.157, 3.079, -3.81], [-6.157, 0.0, -3.81], [-3.079, 3.079, -3.81], [-3.079, 0.0, -3.81], [0.0, 3.079, -3.81], [0.0, 0.0, -3.81], [-9.236, 3.079, -3.81], [-9.236, 0.0, -3.81], [-6.157, 4.618, -2.721], [-6.157, 1.539, -2.721], [-3.079, 4.618, -2.721], [-3.079, 1.539, -2.721], [0.0, 4.618, -2.721], [0.0, 1.539, -2.721], [-9.236, 4.618, -2.721], [-9.236, 1.539, -2.721], [-4.618, 1.539, -1.633], [-4.618, 4.618, -1.633], [-1.539, 1.539, -1.633], [-1.539, 4.618, -1.633], [-10.775, 1.539, -1.633], [-10.775, 4.618, -1.633], [-7.696, 1.539, -1.633], [-7.696, 4.618, -1.633], [-4.618, 3.079, -0.544], [-4.618, 0.0, -0.544], [-1.539, 3.079, -0.544], [-1.539, 0.0, -0.544], [-10.775, 3.079, -0.544], [-10.775, 0.0, -0.544], [-7.696, 3.079, -0.544], [-7.696, 0.0, -0.544], [-3.079, 0.0, 0.544], [-3.079, 3.079, 0.544], [0.0, 0.0, 0.544], [0.0, 3.079, 0.544], [-9.236, 0.0, 0.544], [-9.236, 3.079, 0.544], [-6.157, 0.0, 0.544], [-6.157, 3.079, 0.544], [-3.079, 1.539, 1.633], [-3.079, 4.618, 1.633], [0.0, 1.539, 1.633], [0.0, 4.618, 1.633], [-9.236, 1.539, 1.633], [-9.236, 4.618, 1.633], [-6.157, 1.539, 1.633], [-6.157, 4.618, 1.633], [-1.539, 4.618, 2.721], [-1.539, 1.539, 2.721], [-10.775, 4.618, 2.721], [-10.775, 1.539, 2.721], [-7.696, 4.618, 2.721], [-7.696, 1.539, 2.721], [-4.618, 4.618, 2.721], [-4.618, 1.539, 2.721], [-1.539, 0.0, 3.81], [-1.539, 3.079, 3.81], [-10.775, 0.0, 3.81], [-10.775, 3.079, 3.81], [-7.696, 0.0, 3.81], [-7.696, 3.079, 3.81], [-4.618, 0.0, 3.81], [-4.618, 3.079, 3.81], [-0.008, 3.078, 4.906], [-0.008, 6.153, 4.906], [-9.24, 3.084, 4.883], [-9.239, -0.01, 4.883], [-6.152, 3.084, 4.884], [-6.152, -0.009, 4.884], [-3.07, 3.078, 4.907], [-3.07, -0.005, 4.907], [-6.143, 1.537, 5.947], [-9.248, 1.537, 5.945], [-6.148, 4.616, 5.989], [-9.242, 4.616, 5.988], [-0.016, 4.615, 6.019], [-3.062, 4.615, 6.022], [-0.021, 1.537, 6.018], [-3.058, 1.537, 6.02], [-7.696, 1.536, 6.981], [-7.695, 4.615, 7.064], [-10.76, 1.534, 7.045], [-4.632, 1.535, 7.05], [-4.613, 4.614, 7.082], [-10.778, 4.613, 7.078], [-1.538, 4.613, 7.136], [-1.538, 1.535, 7.146], [-7.697, 3.045, 8.085], [-7.697, 0.028, 8.086], [-10.764, 6.148, 8.147], [-10.764, 3.078, 8.146], [-4.629, 6.147, 8.155], [-4.629, 3.08, 8.153], [-1.538, 6.126, 8.287], [-1.538, 3.101, 8.288], [-9.19, 0.242, 9.18], [-9.189, 2.831, 9.181], [-6.207, 2.828, 9.185], [-6.208, 0.246, 9.184], [-12.231, 2.739, 9.295], [-3.157, 2.739, 9.298], [-3.157, 0.329, 9.3], [-12.23, 0.329, 9.298], [-1.535, 4.613, 10.28], [-5.019, 4.62, 10.678], [-10.356, 4.615, 10.699], [-7.693, 3.347, 11.43], [-7.694, 5.888, 11.432], [-9.691, 1.534, 11.378], [-5.692, 1.535, 11.384], [-12.14, 2.991, 11.918], [-12.153, 0.078, 11.927], [-3.25, 2.996, 11.92], [-3.235, 0.073, 11.929], [-1.541, 4.599, 12.808], [-1.538, 1.551, 12.831], [-9.779, 3.378, 12.922], [-5.61, 3.378, 12.92], [-5.609, 5.853, 12.922], [-9.78, 5.853, 12.927], [-7.682, 4.615, 13.806], [-7.705, 1.537, 13.565], [-3.849, 4.615, 14.273], [-4.018, 1.536, 14.118], [-11.566, 4.614, 14.267], [-11.347, 1.535, 14.124], [-1.546, 6.204, 14.67], [-1.546, 3.026, 14.685], [-9.399, 6.124, 15.348], [-9.404, 3.104, 15.342], [-5.997, 6.186, 15.342], [-5.993, 3.041, 15.337], [-7.684, 4.604, 16.307], [-7.71, 1.54, 16.26], [-3.599, 0.168, 16.177], [-3.601, 2.908, 16.181], [-11.805, 0.146, 16.172], [-11.803, 2.929, 16.175], [-1.51, 4.617, 16.883], [-1.556, 1.533, 16.957], [-10.075, 4.614, 17.647], [-10.041, 1.537, 17.501], [-5.286, 4.612, 17.485], [-5.334, 1.536, 17.652], [-7.69, 6.146, 18.189], [-7.688, 3.075, 18.196], [-3.247, 6.109, 18.608], [-3.242, 3.118, 18.611], [-12.13, 6.198, 18.61], [-12.135, 3.029, 18.612], [-1.486, 4.617, 19.424], [-1.574, 1.528, 19.464], [-9.765, 0.193, 19.56], [-9.767, 2.885, 19.562], [-5.614, -0.223, 19.556], [-5.611, 3.297, 19.556], [-7.775, 4.613, 20.599], [-7.597, 1.532, 20.537], [-3.84, 4.614, 20.929], [-3.989, 1.536, 20.764], [-11.369, 4.614, 20.765], [-11.544, 1.534, 20.937]]}, "structure_relaxed_in_r2scan": {"lattice_angstrom": [[0.0, 6.157, 0.0], [-12.314, 0.0, 0.0], [1.531, -1.541, 35.766]], "species": ["Ga", "Ga", "Ga", "Ga", "Ga", "Ga", "Ni", "Ni", "Ni", "Ni", "Ti", "Ti", "Ni", "Ni", "Ti", "Ti", "Ti", "Ti", "Si", "Si", "Si", "Si", "Si", "Si", "Si", "Si", "C", "C", "C", "C", "C", "C", "C", "C", "Si", "Si", "Si", "Si", "Si", "Si", "Si", "Si", "C", "C", "C", "C", "C", "C", "C", "C", "Si", "Si", "Si", "Si", "Si", "Si", "Si", "Si", "C", "C", "C", "C", "C", "C", "C", "C", "Si", "Si", "Si", "Si", "Si", "Si", "Si", "Si", "C", "C", "C", "C", "C", "C", "C", "C", "Si", "Si", "Si", "Si", "Si", "Si", "Si", "Si", "C", "C", "C", "C", "C", "C", "C", "C", "Si", "Si", "Si", "Si", "Si", "Si", "Si", "Si", "C", "C", "C", "C", "C", "C", "C", "C", "Si", "Si", "Si", "Si", "Si", "Si", "Si", "Si", "C", "C", "C", "C", "C", "C", "C", "C", "Si", "Si", "Si", "Si", "Si", "Si", "Si", "Si", "C", "C", "C", "C", "C", "C", "C", "C", "Si", "Si", "Si", "Si", "Si", "Si", "Si", "Si", "C", "C", "C", "C", "C", "C", "C", "C", "Si", "Si", "Si", "Si", "Si", "Si", "Si", "Si", "Ti", "Ti", "Ti", "Ga", "Ga", "Ti", "Ti", "Ga", "Ga", "Ga", "Ga", "Ni", "Ni", "Ni", "Ni", "Ni", "Ni", "Ti", "Ti", "Ti", "Ti", "Ti", "Ti", "Ga", "Ga", "Ga", "Ga", "Ga", "Ga", "Ni", "Ni", "Ni", "Ni", "Ni", "Ni", "Ti", "Ti", "Ti", "Ti", "Ti", "Ti", "Ga", "Ga", "Ga", "Ga", "Ga", "Ga", "Ni", "Ni", "Ni", "Ni", "Ni", "Ni", "Ti", "Ti", "Ti", "Ti", "Ti", "Ti"], "cartesian_positions_angstrom": [[-3.079, 1.534, -14.369], [-3.079, 4.624, -14.369], [-11.091, 1.627, -13.625], [-11.091, 4.53, -13.625], [-7.369, 4.676, -13.649], [-7.369, 1.481, -13.649], [-1.173, 1.269, -12.752], [-1.173, 4.888, -12.752], [-4.99, 4.351, -12.748], [-4.99, 1.806, -12.747], [-3.274, -0.0, -12.212], [-2.884, 3.078, -12.214], [-9.221, 4.786, -12.13], [-9.222, 1.371, -12.13], [-6.485, -0.0, -11.517], [-11.767, -0.0, -11.583], [-12.049, 3.078, -11.466], [-6.714, 3.078, -11.594], [-4.574, 1.594, -10.462], [-4.574, 4.562, -10.462], [-1.594, 1.478, -10.462], [-1.594, 4.678, -10.462], [-8.041, 4.637, -10.212], [-10.425, 4.612, -10.223], [-10.425, 1.544, -10.223], [-8.042, 1.52, -10.212], [-1.512, 3.079, -9.36], [-4.642, 6.157, -9.353], [-4.61, 3.078, -9.279], [-1.551, 6.156, -9.275], [-7.684, 3.078, -9.208], [-10.787, -0.0, -9.202], [-10.776, 3.078, -9.205], [-7.69, 0.0, -9.183], [-3.058, 3.078, -8.223], [-3.099, 0.002, -8.216], [-0.018, 3.077, -8.181], [-6.135, -0.001, -8.173], [-6.133, 3.079, -8.171], [-0.023, 0.002, -8.172], [-9.228, 3.078, -8.121], [-9.245, -0.0, -8.114], [-3.083, 1.541, -7.113], [-3.075, 4.617, -7.117], [-0.017, 4.615, -7.088], [-6.142, 1.538, -7.082], [-0.014, 1.542, -7.082], [-6.14, 4.619, -7.08], [-9.239, 4.616, -7.045], [-9.233, 1.541, -7.045], [-1.552, 1.539, -6.0], [-1.549, 4.619, -5.998], [-4.603, 4.616, -5.999], [-4.61, 1.542, -5.996], [-10.793, 4.616, -5.984], [-7.683, 4.619, -5.985], [-7.68, 1.538, -5.981], [-10.787, 1.542, -5.984], [-7.691, -0.002, -4.896], [-7.69, 3.08, -4.898], [-4.611, -0.001, -4.905], [-4.614, 3.08, -4.902], [-1.543, 0.001, -4.904], [-1.546, 3.078, -4.905], [-10.782, 0.0, -4.899], [-10.781, 3.079, -4.896], [-6.157, 3.079, -3.81], [-6.157, 0.0, -3.81], [-3.079, 3.079, -3.81], [-3.079, 0.0, -3.81], [0.0, 3.079, -3.81], [0.0, 0.0, -3.81], [-9.236, 3.079, -3.81], [-9.236, 0.0, -3.81], [-6.157, 4.618, -2.721], [-6.157, 1.539, -2.721], [-3.079, 4.618, -2.721], [-3.079, 1.539, -2.721], [0.0, 4.618, -2.721], [0.0, 1.539, -2.721], [-9.236, 4.618, -2.721], [-9.236, 1.539, -2.721], [-4.618, 1.539, -1.633], [-4.618, 4.618, -1.633], [-1.539, 1.539, -1.633], [-1.539, 4.618, -1.633], [-10.775, 1.539, -1.633], [-10.775, 4.618, -1.633], [-7.696, 1.539, -1.633], [-7.696, 4.618, -1.633], [-4.618, 3.079, -0.544], [-4.618, 0.0, -0.544], [-1.539, 3.079, -0.544], [-1.539, 0.0, -0.544], [-10.775, 3.079, -0.544], [-10.775, 0.0, -0.544], [-7.696, 3.079, -0.544], [-7.696, 0.0, -0.544], [-3.079, 0.0, 0.544], [-3.079, 3.079, 0.544], [0.0, 0.0, 0.544], [0.0, 3.079, 0.544], [-9.236, 0.0, 0.544], [-9.236, 3.079, 0.544], [-6.157, 0.0, 0.544], [-6.157, 3.079, 0.544], [-3.079, 1.539, 1.633], [-3.079, 4.618, 1.633], [0.0, 1.539, 1.633], [0.0, 4.618, 1.633], [-9.236, 1.539, 1.633], [-9.236, 4.618, 1.633], [-6.157, 1.539, 1.633], [-6.157, 4.618, 1.633], [-1.539, 4.618, 2.721], [-1.539, 1.539, 2.721], [-10.775, 4.618, 2.721], [-10.775, 1.539, 2.721], [-7.696, 4.618, 2.721], [-7.696, 1.539, 2.721], [-4.618, 4.618, 2.721], [-4.618, 1.539, 2.721], [-1.539, 0.0, 3.81], [-1.539, 3.079, 3.81], [-10.775, 0.0, 3.81], [-10.775, 3.079, 3.81], [-7.696, 0.0, 3.81], [-7.696, 3.079, 3.81], [-4.618, 0.0, 3.81], [-4.618, 3.079, 3.81], [-0.011, 3.084, 4.91], [-0.011, 6.152, 4.91], [-9.235, 3.087, 4.891], [-9.235, -0.009, 4.891], [-6.157, 3.087, 4.891], [-6.157, -0.009, 4.891], [-3.068, 3.084, 4.91], [-3.068, -0.006, 4.91], [-6.156, 1.539, 5.943], [-9.236, 1.539, 5.944], [-6.158, 4.618, 5.989], [-9.234, 4.618, 5.988], [-0.012, 4.618, 6.014], [-3.065, 4.618, 6.015], [-0.027, 1.539, 6.0], [-3.051, 1.539, 6.0], [-7.696, 1.538, 7.013], [-7.697, 4.617, 7.094], [-10.766, 1.539, 7.024], [-4.626, 1.539, 7.023], [-4.618, 4.617, 7.088], [-10.773, 4.618, 7.087], [-1.538, 4.618, 7.139], [-1.539, 1.539, 7.153], [-7.696, 3.045, 8.124], [-7.696, 0.032, 8.124], [-10.762, 6.17, 8.119], [-10.762, 3.066, 8.119], [-4.629, 6.17, 8.119], [-4.629, 3.065, 8.118], [-1.538, 6.141, 8.283], [-1.538, 3.094, 8.282], [-9.221, 0.237, 9.208], [-9.221, 2.84, 9.207], [-6.17, 2.841, 9.208], [-6.17, 0.236, 9.208], [-12.201, 2.75, 9.31], [-3.191, 2.748, 9.309], [-3.191, 0.329, 9.309], [-12.201, 0.328, 9.31], [-1.542, 4.617, 10.238], [-5.289, 4.616, 11.011], [-10.135, 4.616, 10.993], [-7.707, 3.289, 11.555], [-7.706, 5.944, 11.554], [-9.836, 1.539, 11.418], [-5.576, 1.539, 11.421], [-12.19, 3.028, 11.997], [-12.188, 0.048, 11.996], [-3.216, 3.028, 11.99], [-3.218, 0.049, 11.989], [-1.546, 4.619, 12.86], [-1.546, 1.536, 12.913], [-9.766, 3.324, 13.042], [-5.639, 3.32, 13.045], [-5.639, 5.914, 13.045], [-9.766, 5.909, 13.041], [-7.697, 4.617, 13.884], [-7.716, 1.538, 13.717], [-3.889, 4.617, 14.319], [-4.001, 1.539, 14.229], [-11.523, 4.617, 14.328], [-11.391, 1.539, 14.225], [-1.544, 6.18, 14.768], [-1.544, 3.053, 14.767], [-9.412, 6.149, 15.46], [-9.411, 3.084, 15.461], [-5.997, 6.175, 15.459], [-5.998, 3.058, 15.46], [-7.699, 4.618, 16.421], [-7.71, 1.536, 16.39], [-3.603, 0.015, 16.284], [-3.603, 3.061, 16.284], [-11.802, 0.043, 16.288], [-11.802, 3.033, 16.288], [-1.53, 4.616, 17.026], [-1.556, 1.538, 17.043], [-10.065, 4.617, 17.72], [-10.045, 1.538, 17.671], [-5.342, 4.617, 17.661], [-5.361, 1.538, 17.724], [-7.706, 6.15, 18.344], [-7.706, 3.082, 18.342], [-3.267, 6.131, 18.722], [-3.267, 3.102, 18.722], [-12.134, 6.189, 18.728], [-12.134, 3.044, 18.728], [-1.523, 4.616, 19.566], [-1.563, 1.538, 19.581], [-9.775, 0.079, 19.728], [-9.774, 2.997, 19.728], [-5.632, -0.102, 19.714], [-5.632, 3.177, 19.714], [-7.756, 4.616, 20.775], [-7.64, 1.538, 20.707], [-3.852, 4.616, 21.048], [-3.937, 1.538, 20.93], [-11.456, 4.617, 20.935], [-11.555, 1.538, 21.069]]}}, {"contact_face": "(11-20)", "contact_strains_percent": [4.7, 0.3], "area_angstrom2": 75.8, "formula": "C72Ga24Ni24Si77Ti30", "electron_barrier_eV": 0.08, "hole_barrier_eV": 2.14, "interface_energy_J_per_m2": 1.84, "rough_electron_barriers_at_the_semiconductors_upper_and_lower_faces_from_the_field_in_its_middle_eV": [-0.05, 0.22], "k_mesh": [4, 2, 1], "largest_force_eV_per_angstrom": 0.051, "relaxation_settled": true, "thickest_mixed_layer_angstrom": 0.8, "contact_atoms": 78, "contact_atoms_over_3.6_angstrom_from_the_semiconductors": 52, "structure_from_the_learned_potential": {"lattice_angstrom": [[6.157, 0.0, 0.0], [0.0, 12.314, 0.0], [1.539, 1.538, 35.133]], "species": ["Ga", "Ga", "Ga", "Ga", "Ga", "Ga", "Ni", "Ni", "Ni", "Ni", "Ni", "Ti", "Ti", "Ni", "Si", "Ti", "Ti", "Ti", "Ti", "Si", "Si", "Si", "Si", "C", "C", "C", "C", "C", "C", "C", "C", "Si", "Si", "Si", "Si", "Si", "Si", "Si", "Si", "C", "C", "C", "C", "C", "C", "C", "C", "Si", "Si", "Si", "Si", "Si", "Si", "Si", "Si", "C", "C", "C", "C", "C", "C", "C", "C", "Si", "Si", "Si", "Si", "Si", "Si", "Si", "Si", "C", "C", "C", "C", "C", "C", "C", "C", "Si", "Si", "Si", "Si", "Si", "Si", "Si", "Si", "C", "C", "C", "C", "C", "C", "C", "C", "Si", "Si", "Si", "Si", "Si", "Si", "Si", "Si", "C", "C", "C", "C", "C", "C", "C", "C", "Si", "Si", "Si", "Si", "Si", "Si", "Si", "Si", "C", "C", "C", "C", "C", "C", "C", "C", "Si", "Si", "Si", "Si", "Si", "Si", "Si", "Si", "C", "C", "C", "C", "C", "C", "C", "C", "Si", "Si", "Si", "Si", "Si", "Si", "Si", "Si", "C", "C", "C", "C", "C", "C", "C", "C", "Si", "Si", "Si", "Si", "Si", "Si", "Si", "Si", "Ti", "Ti", "Ti", "Ti", "Ti", "Ti", "Ga", "Ga", "Ga", "Ga", "Ga", "Ga", "Ni", "Ni", "Ni", "Ni", "Ni", "Ni", "Ti", "Ti", "Ti", "Ti", "Ti", "Ti", "Ga", "Ga", "Ga", "Ga", "Ga", "Ga", "Ni", "Ni", "Ni", "Ni", "Ni", "Ni", "Ti", "Ti", "Ti", "Ti", "Ti", "Ti", "Ga", "Ga", "Ga", "Ga", "Ga", "Ga", "Ni", "Ni", "Ni", "Ni", "Ni", "Ni", "Ti", "Ti", "Ti", "Ti", "Ti", "Ti"], "cartesian_positions_angstrom": [[4.411, 6.162, -13.982], [1.743, 6.16, -13.955], [4.678, 10.446, -13.111], [4.672, 1.874, -13.111], [1.479, 10.544, -13.036], [1.48, 1.778, -13.039], [5.979, 12.317, -12.43], [1.79, 8.088, -12.436], [1.793, 4.23, -12.436], [4.35, 8.076, -12.434], [4.344, 4.245, -12.434], [6.142, 6.163, -12.087], [3.072, 6.163, -11.332], [1.974, 12.32, -11.336], [4.148, 12.314, -11.111], [3.06, 9.724, -10.847], [3.058, 2.594, -10.841], [0.02, 10.775, -10.356], [0.02, 1.538, -10.352], [1.23, 7.749, -10.272], [1.228, 4.572, -10.274], [4.92, 4.567, -10.271], [4.919, 7.754, -10.269], [1.42, 0.003, -9.406], [4.724, 0.007, -9.311], [1.519, 9.312, -9.285], [1.52, 3.01, -9.285], [4.637, 9.306, -9.28], [4.637, 3.017, -9.279], [4.575, 6.16, -9.268], [1.578, 6.161, -9.263], [3.05, 0.004, -8.315], [6.156, 6.161, -8.171], [0.014, 12.317, -8.15], [3.08, 9.281, -8.161], [3.08, 3.042, -8.159], [6.155, 9.274, -8.136], [6.156, 3.047, -8.137], [3.078, 6.16, -8.146], [3.074, 1.504, -7.108], [3.074, 10.818, -7.109], [3.077, 7.714, -7.098], [6.157, 7.702, -7.092], [3.077, 4.607, -7.096], [6.157, 4.619, -7.092], [0.004, 1.53, -7.043], [0.004, 10.791, -7.043], [4.604, 1.524, -5.99], [4.605, 10.794, -5.99], [1.551, 1.527, -5.984], [1.552, 10.791, -5.985], [1.541, 7.704, -5.99], [1.54, 4.614, -5.99], [4.616, 7.705, -5.991], [4.616, 4.614, -5.99], [1.543, 0.002, -4.89], [1.542, 3.077, -4.906], [1.54, 6.159, -4.909], [1.542, 9.241, -4.906], [4.613, 0.002, -4.892], [4.614, 3.075, -4.908], [4.616, 6.159, -4.91], [4.614, 9.243, -4.909], [3.079, 9.236, -3.81], [3.079, 0.0, -3.81], [3.079, 3.079, -3.81], [3.079, 6.157, -3.81], [6.157, 9.236, -3.81], [6.157, 0.0, -3.81], [6.157, 3.079, -3.81], [0.0, 6.157, -3.81], [3.079, 10.775, -2.721], [3.079, 1.539, -2.721], [3.079, 4.618, -2.721], [3.079, 7.696, -2.721], [6.157, 10.775, -2.721], [6.157, 1.539, -2.721], [6.157, 4.618, -2.721], [0.0, 7.696, -2.721], [4.618, 7.696, -1.633], [4.618, 10.775, -1.633], [4.618, 1.539, -1.633], [4.618, 4.618, -1.633], [1.539, 7.696, -1.633], [1.539, 10.775, -1.633], [1.539, 1.539, -1.633], [1.539, 4.618, -1.633], [4.618, 9.236, -0.544], [4.618, 0.0, -0.544], [4.618, 3.079, -0.544], [4.618, 6.157, -0.544], [1.539, 9.236, -0.544], [1.539, 0.0, -0.544], [1.539, 3.079, -0.544], [1.539, 6.157, -0.544], [0.0, 6.157, 0.544], [0.0, 9.236, 0.544], [0.0, 0.0, 0.544], [0.0, 3.079, 0.544], [3.079, 6.157, 0.544], [3.079, 9.236, 0.544], [3.079, 0.0, 0.544], [3.079, 3.079, 0.544], [0.0, 7.696, 1.633], [0.0, 10.775, 1.633], [0.0, 1.539, 1.633], [0.0, 4.618, 1.633], [3.079, 7.696, 1.633], [3.079, 10.775, 1.633], [3.079, 1.539, 1.633], [3.079, 4.618, 1.633], [1.539, 4.618, 2.721], [1.539, 7.696, 2.721], [1.539, 10.775, 2.721], [1.539, 1.539, 2.721], [4.618, 4.618, 2.721], [4.618, 7.696, 2.721], [4.618, 10.775, 2.721], [4.618, 1.539, 2.721], [1.539, 6.157, 3.81], [1.539, 9.236, 3.81], [1.539, 0.0, 3.81], [1.539, 3.079, 3.81], [4.618, 6.157, 3.81], [4.618, 9.236, 3.81], [4.618, 0.0, 3.81], [4.618, 3.079, 3.81], [3.079, 3.089, 4.881], [3.08, 6.163, 4.898], [3.078, 9.225, 4.898], [3.079, -0.015, 4.882], [6.157, 3.09, 4.881], [6.157, 6.164, 4.898], [6.158, 9.225, 4.898], [-0.0, -0.015, 4.882], [3.079, 1.537, 5.946], [6.156, 1.537, 5.946], [3.075, 10.754, 5.997], [6.153, 4.634, 5.997], [3.083, 4.634, 5.997], [0.003, 10.754, 5.997], [0.002, 7.694, 6.039], [3.08, 7.694, 6.039], [4.618, 1.547, 7.0], [1.539, 1.523, 6.995], [1.54, 4.632, 7.064], [4.618, 10.753, 7.067], [4.618, 4.64, 7.082], [1.539, 10.743, 7.081], [4.621, 7.697, 7.123], [1.542, 7.687, 7.124], [4.615, 12.31, 8.082], [1.538, 3.073, 8.072], [1.536, 12.289, 8.13], [4.616, 3.098, 8.137], [1.54, 6.132, 8.24], [4.619, 9.25, 8.24], [4.618, 6.147, 8.252], [1.54, 9.238, 8.255], [0.027, 2.713, 9.083], [3.048, 2.713, 9.082], [3.097, 0.366, 9.083], [6.133, 0.365, 9.083], [0.011, 5.82, 9.359], [3.069, 5.82, 9.359], [3.092, 9.571, 9.362], [6.145, 9.57, 9.361], [1.539, 7.698, 10.16], [4.618, 7.691, 10.169], [1.537, 11.42, 10.672], [4.615, 3.962, 10.668], [4.613, 11.481, 10.899], [1.535, 3.898, 10.927], [6.16, 1.532, 11.368], [3.07, 1.534, 11.368], [3.136, 6.008, 11.921], [6.094, 6.003, 11.918], [3.016, 9.378, 11.924], [0.054, 9.384, 11.921], [4.618, 7.744, 12.768], [1.53, 7.636, 12.742], [5.9, 3.616, 12.811], [3.329, 3.621, 12.808], [2.827, 11.761, 12.808], [0.245, 11.763, 12.812], [1.535, 1.626, 13.56], [4.612, 1.437, 13.539], [1.532, 10.052, 14.255], [4.614, 10.159, 14.043], [1.534, 5.185, 14.039], [4.616, 5.362, 14.25], [3.048, 7.693, 14.606], [6.179, 7.693, 14.612], [3.126, 3.23, 15.24], [6.104, 3.217, 15.247], [3.072, 12.152, 15.242], [6.16, 12.164, 15.25], [1.553, 1.55, 16.151], [4.597, 1.511, 16.174], [3.269, 9.753, 16.113], [5.958, 9.753, 16.116], [2.891, 5.634, 16.099], [6.337, 5.634, 16.103], [1.536, 7.754, 16.873], [4.612, 7.627, 16.786], [1.535, 3.873, 17.424], [4.614, 3.932, 17.539], [1.536, 11.426, 17.438], [4.615, 11.497, 17.538], [3.083, 1.532, 18.056], [6.144, 1.532, 18.034], [3.085, 9.412, 18.531], [6.14, 9.393, 18.539], [3.014, 5.958, 18.519], [6.211, 5.979, 18.527], [1.554, 7.711, 19.453], [4.59, 7.641, 19.235], [2.881, 3.587, 19.543], [6.334, 3.601, 19.502], [2.87, 11.798, 19.542], [6.349, 11.786, 19.501], [1.525, 1.537, 20.291], [4.616, 1.54, 20.369], [1.546, 9.954, 20.808], [4.601, 10.306, 20.687], [1.547, 5.436, 20.834], [4.602, 5.109, 20.67]]}, "structure_relaxed_in_r2scan": {"lattice_angstrom": [[6.157, 0.0, 0.0], [0.0, 12.314, 0.0], [1.535, 1.54, 35.163]], "species": ["Ga", "Ga", "Ga", "Ga", "Ga", "Ga", "Ni", "Ni", "Ni", "Ni", "Ni", "Ti", "Ti", "Ni", "Si", "Ti", "Ti", "Ti", "Ti", "Si", "Si", "Si", "Si", "C", "C", "C", "C", "C", "C", "C", "C", "Si", "Si", "Si", "Si", "Si", "Si", "Si", "Si", "C", "C", "C", "C", "C", "C", "C", "C", "Si", "Si", "Si", "Si", "Si", "Si", "Si", "Si", "C", "C", "C", "C", "C", "C", "C", "C", "Si", "Si", "Si", "Si", "Si", "Si", "Si", "Si", "C", "C", "C", "C", "C", "C", "C", "C", "Si", "Si", "Si", "Si", "Si", "Si", "Si", "Si", "C", "C", "C", "C", "C", "C", "C", "C", "Si", "Si", "Si", "Si", "Si", "Si", "Si", "Si", "C", "C", "C", "C", "C", "C", "C", "C", "Si", "Si", "Si", "Si", "Si", "Si", "Si", "Si", "C", "C", "C", "C", "C", "C", "C", "C", "Si", "Si", "Si", "Si", "Si", "Si", "Si", "Si", "C", "C", "C", "C", "C", "C", "C", "C", "Si", "Si", "Si", "Si", "Si", "Si", "Si", "Si", "C", "C", "C", "C", "C", "C", "C", "C", "Si", "Si", "Si", "Si", "Si", "Si", "Si", "Si", "Ti", "Ti", "Ti", "Ti", "Ti", "Ti", "Ga", "Ga", "Ga", "Ga", "Ga", "Ga", "Ni", "Ni", "Ni", "Ni", "Ni", "Ni", "Ti", "Ti", "Ti", "Ti", "Ti", "Ti", "Ga", "Ga", "Ga", "Ga", "Ga", "Ga", "Ni", "Ni", "Ni", "Ni", "Ni", "Ni", "Ti", "Ti", "Ti", "Ti", "Ti", "Ti", "Ga", "Ga", "Ga", "Ga", "Ga", "Ga", "Ni", "Ni", "Ni", "Ni", "Ni", "Ni", "Ti", "Ti", "Ti", "Ti", "Ti", "Ti"], "cartesian_positions_angstrom": [[4.393, 6.156, -13.989], [1.781, 6.156, -13.938], [4.672, 10.469, -13.092], [4.658, 1.839, -13.093], [1.48, 10.541, -13.002], [1.487, 1.771, -13.005], [5.999, 12.315, -12.415], [1.798, 8.08, -12.431], [1.801, 4.228, -12.431], [4.341, 8.084, -12.442], [4.34, 4.225, -12.443], [6.142, 6.156, -12.12], [3.073, 6.156, -11.302], [1.968, 12.316, -11.31], [4.156, 12.312, -11.113], [3.071, 9.734, -10.852], [3.065, 2.581, -10.847], [0.015, 10.774, -10.357], [0.012, 1.547, -10.363], [1.225, 7.742, -10.288], [1.224, 4.573, -10.288], [4.925, 4.571, -10.29], [4.926, 7.742, -10.29], [1.417, -0.0, -9.402], [4.724, 0.002, -9.304], [1.516, 9.294, -9.282], [1.515, 3.021, -9.28], [4.642, 9.293, -9.28], [4.641, 3.022, -9.279], [4.582, 6.157, -9.253], [1.577, 6.157, -9.253], [3.051, 0.0, -8.315], [6.157, 6.157, -8.17], [0.013, 12.316, -8.166], [3.08, 9.271, -8.174], [3.08, 3.044, -8.172], [6.157, 9.267, -8.132], [6.156, 3.048, -8.132], [3.079, 6.157, -8.146], [3.074, 1.509, -7.114], [3.075, 10.805, -7.114], [3.078, 7.712, -7.092], [6.158, 7.699, -7.081], [3.078, 4.604, -7.092], [6.158, 4.616, -7.081], [0.005, 1.526, -7.037], [0.005, 10.79, -7.038], [4.608, 1.524, -5.993], [4.608, 10.791, -5.993], [1.55, 1.528, -5.986], [1.55, 10.787, -5.987], [1.543, 7.704, -5.99], [1.542, 4.611, -5.989], [4.615, 7.704, -5.99], [4.615, 4.611, -5.99], [1.546, -0.0, -4.89], [1.544, 3.076, -4.901], [1.542, 6.158, -4.906], [1.544, 9.238, -4.901], [4.611, 0.0, -4.893], [4.613, 3.074, -4.904], [4.616, 6.157, -4.906], [4.613, 9.241, -4.904], [3.079, 9.236, -3.81], [3.079, 0.0, -3.81], [3.079, 3.079, -3.81], [3.079, 6.157, -3.81], [6.157, 9.236, -3.81], [6.157, 0.0, -3.81], [6.157, 3.079, -3.81], [0.0, 6.157, -3.81], [3.079, 10.775, -2.721], [3.079, 1.539, -2.721], [3.079, 4.618, -2.721], [3.079, 7.696, -2.721], [6.157, 10.775, -2.721], [6.157, 1.539, -2.721], [6.157, 4.618, -2.721], [0.0, 7.696, -2.721], [4.618, 7.696, -1.633], [4.618, 10.775, -1.633], [4.618, 1.539, -1.633], [4.618, 4.618, -1.633], [1.539, 7.696, -1.633], [1.539, 10.775, -1.633], [1.539, 1.539, -1.633], [1.539, 4.618, -1.633], [4.618, 9.236, -0.544], [4.618, 0.0, -0.544], [4.618, 3.079, -0.544], [4.618, 6.157, -0.544], [1.539, 9.236, -0.544], [1.539, 0.0, -0.544], [1.539, 3.079, -0.544], [1.539, 6.157, -0.544], [0.0, 6.157, 0.544], [0.0, 9.236, 0.544], [0.0, 0.0, 0.544], [0.0, 3.079, 0.544], [3.079, 6.157, 0.544], [3.079, 9.236, 0.544], [3.079, 0.0, 0.544], [3.079, 3.079, 0.544], [0.0, 7.696, 1.633], [0.0, 10.775, 1.633], [0.0, 1.539, 1.633], [0.0, 4.618, 1.633], [3.079, 7.696, 1.633], [3.079, 10.775, 1.633], [3.079, 1.539, 1.633], [3.079, 4.618, 1.633], [1.539, 4.618, 2.721], [1.539, 7.696, 2.721], [1.539, 10.775, 2.721], [1.539, 1.539, 2.721], [4.618, 4.618, 2.721], [4.618, 7.696, 2.721], [4.618, 10.775, 2.721], [4.618, 1.539, 2.721], [1.539, 6.157, 3.81], [1.539, 9.236, 3.81], [1.539, 0.0, 3.81], [1.539, 3.079, 3.81], [4.618, 6.157, 3.81], [4.618, 9.236, 3.81], [4.618, 0.0, 3.81], [4.618, 3.079, 3.81], [3.078, 3.092, 4.89], [3.08, 6.166, 4.905], [3.077, 9.226, 4.905], [3.079, -0.014, 4.89], [6.157, 3.092, 4.89], [6.156, 6.166, 4.905], [6.158, 9.226, 4.905], [-0.001, -0.014, 4.89], [3.078, 1.539, 5.945], [6.156, 1.539, 5.945], [3.074, 10.755, 5.992], [6.152, 4.637, 5.992], [3.083, 4.637, 5.992], [0.004, 10.755, 5.991], [0.0, 7.696, 6.027], [3.079, 7.696, 6.027], [4.617, 1.553, 7.01], [1.538, 1.524, 7.008], [1.539, 4.639, 7.072], [4.617, 10.753, 7.072], [4.617, 4.652, 7.093], [1.539, 10.739, 7.093], [4.618, 7.705, 7.129], [1.54, 7.686, 7.129], [4.617, 12.314, 8.052], [1.538, 3.076, 8.049], [1.538, 12.288, 8.116], [4.616, 3.103, 8.119], [1.54, 6.131, 8.235], [4.618, 9.26, 8.233], [4.618, 6.163, 8.241], [1.54, 9.23, 8.242], [0.032, 2.72, 9.078], [3.044, 2.719, 9.078], [3.108, 0.357, 9.078], [6.125, 0.357, 9.078], [0.012, 5.787, 9.364], [3.066, 5.787, 9.366], [3.094, 9.603, 9.366], [6.142, 9.603, 9.364], [1.538, 7.717, 10.172], [4.618, 7.676, 10.181], [1.537, 11.432, 10.736], [4.615, 3.956, 10.729], [4.614, 11.494, 11.004], [1.54, 3.889, 11.017], [6.158, 1.537, 11.377], [3.073, 1.536, 11.376], [3.128, 6.022, 11.951], [6.101, 6.01, 11.944], [3.022, 9.366, 11.954], [0.051, 9.376, 11.947], [4.626, 7.729, 12.787], [1.524, 7.654, 12.757], [5.916, 3.648, 12.832], [3.314, 3.651, 12.83], [2.842, 11.739, 12.827], [0.231, 11.742, 12.83], [1.538, 1.574, 13.566], [4.614, 1.486, 13.553], [1.535, 10.076, 14.265], [4.617, 10.182, 14.086], [1.534, 5.163, 14.082], [4.616, 5.341, 14.262], [3.04, 7.695, 14.642], [6.188, 7.695, 14.652], [3.119, 3.218, 15.258], [6.111, 3.21, 15.263], [3.082, 12.164, 15.26], [6.147, 12.172, 15.266], [1.548, 1.543, 16.178], [4.603, 1.524, 16.225], [3.202, 9.768, 16.143], [6.026, 9.767, 16.15], [2.956, 5.62, 16.129], [6.271, 5.622, 16.134], [1.538, 7.736, 16.942], [4.612, 7.652, 16.845], [1.535, 3.865, 17.477], [4.616, 3.896, 17.571], [1.535, 11.463, 17.476], [4.615, 11.518, 17.588], [3.066, 1.531, 18.11], [6.159, 1.531, 18.093], [3.07, 9.435, 18.569], [6.151, 9.404, 18.582], [3.013, 5.94, 18.559], [6.206, 5.972, 18.572], [1.574, 7.707, 19.534], [4.57, 7.656, 19.268], [2.899, 3.594, 19.616], [6.337, 3.616, 19.561], [2.889, 11.789, 19.615], [6.349, 11.768, 19.56], [1.514, 1.534, 20.341], [4.607, 1.534, 20.433], [1.559, 9.978, 20.898], [4.607, 10.318, 20.733], [1.558, 5.411, 20.916], [4.606, 5.092, 20.714]]}}], "notes_on_the_results": {"notes": ["at electron barriers under 0.02 eV the Fermi level is inside r²SCAN's own conduction band, whose electrons may hold the barrier up", "the search could add or remove atoms at the chemical potentials given, as if from a reservoir, and the interface energy includes what that gained; had the two crystals been their only source, with pure elements left over, the same cells would give 2.73 J/m², or less if those elements reacted in turn", "the learned potential has no spin; in r²SCAN the moments were started parallel, and some may have turned over; no other start was tried, though another order may lie lower, and the real crystal may be antiferromagnetic or nonmagnetic"]}, "run_times": ["structure search with the learned potential PET-MAD, 2 runs (227 to 229 atoms): 1,101 to 1,319 s each on 16 vCPUs (AMD EPYC).", "r²SCAN relaxation in our DFT code, 2 runs (227 to 229 atoms): 896 to 2,850 s each on 16 vCPUs (Intel Xeon).", "r²SCAN single point in our DFT code (229 atoms): 5,212 s on 16 vCPUs (Intel Xeon).", "r²SCAN single point in our DFT code (227 atoms): 569 s on 16 vCPUs (Intel Xeon).", "r²SCAN relaxation of the bulk contact, strained and unstrained, in our DFT code, 2 runs (9 atoms): 282 to 338 s each on 4 vCPUs (AMD EPYC)."]}